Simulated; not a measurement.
{"material": "amorphous Y₀.₈Si₀.₂O₁.₆ on GaN", "family": "amorphous insulators on GaN and silicon carbide", "design": {"channel": "GaN", "host": "Y", "guest": "Si", "share": 0.2, "nitrogen": 0}, "what": "one periodic stack of amorphous Y₀.₈Si₀.₂O₁.₆ and GaN(0001), with two interfaces", "formula": "Ga120Y32H18N120O73Si8", "method": "Quenched from the melt with the learned potential PET-MAD, and partly relaxed in r²SCAN with the channel's inner planes held. The barriers use this stack's line-up, HSE06 edges for the channel, and dielectric-dependent PBE0 edges for the vibrating glass. The channel is two mirrored halves, whose backs are capped with hydrogen and face each other across a gap.", "check_against_measurements": {"summary": "Barriers for holes were compared with 18 photoemission values from three groups, mostly of simple oxides on GaN. A change of insulator within one group's values was 0.63 eV off, against 1.03 eV for predicting no change, but among the metal oxides alone it was hardly better than predicting no change. Barriers for electrons failed the same check (1.6 eV off, no better than no change), and oxynitrides, the interface's own dipole and the other properties are unchecked.", "properties": {"barrier for holes": {"bar": "missed, with an error in a change of 0.63 eV, where 0.5 was allowed and predicting no change gives 1.03", "least_change_taken_as_resolved": "0.65 eV"}}, "failed": {"barrier for electrons": "an error in a change of 1.63 eV, against a bar of 0.50 and 1.60 for predicting no change"}}, "known_limit": "Against 12 measured cases on GaN and SiC, ten of this method's conduction edges were within about 0.8 eV, as often high as low. MgO's was about 3 eV too low, and that of an oxide of Al and Ti 1.5 eV too high. So a change in the barrier for electrons between insulators was no better than predicting none.", "caveats": ["By our own rule, a cell is partly crystallised if its cations' strongest Bragg peak is over half a perfect crystal's. Glassy ones have 0.15 to 0.4 of it, and some lie between.", "The hybrid's gaps of these glasses can miss those of real films by about 2 eV either way. Silica's is 9.9 eV against a measured 8.9 (Afanas'ev and Stesmans, 2000), and MgO's barriers on GaN are 2.3 eV for holes and 0.1 for electrons, against a measured 1.2 and 2.8 (Supardan and colleagues, 2019)."], "quench_ps": 13.8, "partly_crystallised": false, "strongest_bragg_peak_of_the_cations": 0.31, "barriers_ev": {"electrons": 1.813, "holes": 1.303}, "r2scan_gap_at_one_k_point_ev": 2.218, "largest_force_left_ev_angstrom": 0.293, "structure_from_learned_potential": {"lattice_angstrom": [[9.567, 5.524, 0.0], [-9.567, 5.524, 0.0], [0.0, 0.0, 45.621]], "sites_fractional": [["Ga", 0.0, 0.5046, 0.615], ["Ga", 0.1636, 0.837, 0.6152], ["Ga", 0.0037, 0.0056, 0.6115], ["Ga", 0.1617, 0.3338, 0.6134], ["Ga", 0.3356, 0.6726, 0.6163], ["Ga", 0.3364, 0.1735, 0.6167], ["Ga", 0.5066, 0.5082, 0.6131], ["Ga", 0.6686, 0.8371, 0.6179], ["Ga", 0.4995, 0.004, 0.6144], ["Ga", 0.6682, 0.3386, 0.6113], ["Ga", 0.8337, 0.673, 0.6139], ["Ga", 0.833, 0.175, 0.6153], ["N", 0.1666, 0.6707, 0.602], ["N", 0.3305, 0.0034, 0.6019], ["N", 0.1712, 0.1715, 0.6], ["N", 0.333, 0.5037, 0.6017], ["N", 0.503, 0.8372, 0.6016], ["N", 0.501, 0.3375, 0.6], ["N", 0.6708, 0.6763, 0.6001], ["N", 0.8334, 0.0067, 0.6024], ["N", 0.6669, 0.1693, 0.5999], ["N", 0.8365, 0.508, 0.6004], ["N", 0.0003, 0.8366, 0.5994], ["N", 0.9978, 0.3388, 0.6002], ["Ga", 0.1669, 0.6672, 0.5586], ["Ga", 0.3327, 0.0006, 0.5586], ["Ga", 0.1683, 0.1676, 0.5576], ["Ga", 0.3333, 0.5009, 0.5585], ["Ga", 0.5008, 0.8335, 0.5587], ["Ga", 0.4993, 0.3333, 0.5576], ["Ga", 0.6675, 0.6686, 0.5578], ["Ga", 0.832, 0.0004, 0.5586], ["Ga", 0.6668, 0.1662, 0.5575], ["Ga", 0.8345, 0.5017, 0.5576], ["Ga", 0.0003, 0.8332, 0.5573], ["Ga", 0.9994, 0.3339, 0.5577], ["N", 0.0, 0.5, 0.5441], ["N", 0.1667, 0.8333, 0.5441], ["N", 0.0, 0.0, 0.5441], ["N", 0.1667, 0.3333, 0.5441], ["N", 0.3333, 0.6667, 0.5441], ["N", 0.3333, 0.1667, 0.5441], ["N", 0.5, 0.5, 0.5441], ["N", 0.6667, 0.8333, 0.5441], ["N", 0.5, 0.0, 0.5441], ["N", 0.6667, 0.3333, 0.5441], ["N", 0.8333, 0.6667, 0.5441], ["N", 0.8333, 0.1667, 0.5441], ["Ga", 0.0, 0.5, 0.5012], ["Ga", 0.1667, 0.8333, 0.5012], ["Ga", 0.0, 0.0, 0.5012], ["Ga", 0.1667, 0.3333, 0.5012], ["Ga", 0.3333, 0.6667, 0.5012], ["Ga", 0.3333, 0.1667, 0.5012], ["Ga", 0.5, 0.5, 0.5012], ["Ga", 0.6667, 0.8333, 0.5012], ["Ga", 0.5, 0.0, 0.5012], ["Ga", 0.6667, 0.3333, 0.5012], ["Ga", 0.8333, 0.6667, 0.5012], ["Ga", 0.8333, 0.1667, 0.5012], ["N", 0.1667, 0.6667, 0.4871], ["N", 0.3333, 1.0, 0.4871], ["N", 0.1667, 0.1667, 0.4871], ["N", 0.3333, 0.5, 0.4871], ["N", 0.5, 0.8333, 0.4871], ["N", 0.5, 0.3333, 0.4871], ["N", 0.6667, 0.6667, 0.4871], ["N", 0.8333, 1.0, 0.4871], ["N", 0.6667, 0.1667, 0.4871], ["N", 0.8333, 0.5, 0.4871], ["N", 0.0, 0.8333, 0.4871], ["N", 1.0, 0.3333, 0.4871], ["Ga", 0.1667, 0.6667, 0.4442], ["Ga", 0.3333, 1.0, 0.4442], ["Ga", 0.1667, 0.1667, 0.4442], ["Ga", 0.3333, 0.5, 0.4442], ["Ga", 0.5, 0.8333, 0.4442], ["Ga", 0.5, 0.3333, 0.4442], ["Ga", 0.6667, 0.6667, 0.4442], ["Ga", 0.8333, 1.0, 0.4442], ["Ga", 0.6667, 0.1667, 0.4442], ["Ga", 0.8333, 0.5, 0.4442], ["Ga", 0.0, 0.8333, 0.4442], ["Ga", 1.0, 0.3333, 0.4442], ["N", 0.0, 0.5, 0.4302], ["N", 0.1667, 0.8333, 0.4302], ["N", 0.0, 0.0, 0.4302], ["N", 0.1667, 0.3333, 0.4302], ["N", 0.3333, 0.6667, 0.4302], ["N", 0.3333, 0.1667, 0.4302], ["N", 0.5, 0.5, 0.4302], ["N", 0.6667, 0.8333, 0.4302], ["N", 0.5, 0.0, 0.4302], ["N", 0.6667, 0.3333, 0.4302], ["N", 0.8333, 0.6667, 0.4302], ["N", 0.8333, 0.1667, 0.4302], ["Ga", 0.0, 0.5, 0.3873], ["Ga", 0.1667, 0.8333, 0.3873], ["Ga", 0.0, 0.0, 0.3873], ["Ga", 0.1667, 0.3333, 0.3873], ["Ga", 0.3333, 0.6667, 0.3873], ["Ga", 0.3333, 0.1667, 0.3873], ["Ga", 0.5, 0.5, 0.3873], ["Ga", 0.6667, 0.8333, 0.3873], ["Ga", 0.5, 0.0, 0.3873], ["Ga", 0.6667, 0.3333, 0.3873], ["Ga", 0.8333, 0.6667, 0.3873], ["Ga", 0.8333, 0.1667, 0.3873], ["N", 0.1667, 0.6667, 0.3733], ["N", 0.3333, 1.0, 0.3733], ["N", 0.1667, 0.1667, 0.3733], ["N", 0.3333, 0.5, 0.3733], ["N", 0.5, 0.8333, 0.3733], ["N", 0.5, 0.3333, 0.3733], ["N", 0.6667, 0.6667, 0.3733], ["N", 0.8333, 1.0, 0.3733], ["N", 0.6667, 0.1667, 0.3733], ["N", 0.8333, 0.5, 0.3733], ["N", 0.0, 0.8333, 0.3733], ["N", 1.0, 0.3333, 0.3733], ["H", 0.3333, 1.0, 0.3509], ["H", 0.1667, 0.1667, 0.3509], ["H", 0.3333, 0.5, 0.3509], ["H", 0.5, 0.8333, 0.3509], ["H", 0.6667, 0.6667, 0.3509], ["H", 0.6667, 0.1667, 0.3509], ["H", 0.8333, 0.5, 0.3509], ["H", 0.0, 0.8333, 0.3509], ["H", 1.0, 0.3333, 0.3509], ["Ga", 0.0016, 0.499, 0.0039], ["Ga", 0.1684, 0.8334, 0.0021], ["Ga", 0.9968, 0.9862, 0.0006], ["Ga", 0.1709, 0.3327, 0.9973], ["Ga", 0.3372, 0.67, 0.9988], ["Ga", 0.3301, 0.164, 0.9961], ["Ga", 0.5027, 0.5011, 0.9962], ["Ga", 0.6704, 0.8405, 0.9991], ["Ga", 0.5013, 0.0011, 0.0009], ["Ga", 0.6629, 0.3234, 0.0025], ["Ga", 0.8307, 0.6607, 0.0032], ["Ga", 0.8439, 0.1677, 0.0002], ["N", 0.1702, 0.666, 0.0145], ["N", 0.3344, 0.0036, 0.0142], ["N", 0.1631, 0.1625, 0.0124], ["N", 0.3359, 0.5003, 0.012], ["N", 0.5005, 0.8332, 0.0142], ["N", 0.4981, 0.3323, 0.0123], ["N", 0.6656, 0.6681, 0.0127], ["N", 0.8371, 0.9988, 0.0147], ["N", 0.673, 0.163, 0.0148], ["N", 0.8309, 0.4937, 0.016], ["N", 0.9984, 0.8245, 0.016], ["N", 0.0078, 0.3349, 0.0143], ["Ga", 0.1682, 0.6672, 0.0573], ["Ga", 0.334, 0.0018, 0.0567], ["Ga", 0.1666, 0.1665, 0.0557], ["Ga", 0.3336, 0.4998, 0.0556], ["Ga", 0.5, 0.8331, 0.0567], ["Ga", 0.4986, 0.3333, 0.0559], ["Ga", 0.6652, 0.6667, 0.0563], ["Ga", 0.8336, 0.9995, 0.057], ["Ga", 0.6678, 0.1658, 0.0573], ["Ga", 0.8328, 0.4991, 0.0581], ["Ga", 0.0, 0.8328, 0.058], ["Ga", 0.0014, 0.3325, 0.0571], ["N", 0.0, 0.5, 0.071], ["N", 0.1667, 0.8333, 0.071], ["N", 0.0, 0.0, 0.071], ["N", 0.1667, 0.3333, 0.071], ["N", 0.3333, 0.6667, 0.071], ["N", 0.3333, 0.1667, 0.071], ["N", 0.5, 0.5, 0.071], ["N", 0.6667, 0.8333, 0.071], ["N", 0.5, 0.0, 0.071], ["N", 0.6667, 0.3333, 0.071], ["N", 0.8333, 0.6667, 0.071], ["N", 0.8333, 0.1667, 0.071], ["Ga", 0.0, 0.5, 0.1139], ["Ga", 0.1667, 0.8333, 0.1139], ["Ga", 0.0, 0.0, 0.1139], ["Ga", 0.1667, 0.3333, 0.1139], ["Ga", 0.3333, 0.6667, 0.1139], ["Ga", 0.3333, 0.1667, 0.1139], ["Ga", 0.5, 0.5, 0.1139], ["Ga", 0.6667, 0.8333, 0.1139], ["Ga", 0.5, 0.0, 0.1139], ["Ga", 0.6667, 0.3333, 0.1139], ["Ga", 0.8333, 0.6667, 0.1139], ["Ga", 0.8333, 0.1667, 0.1139], ["N", 0.1667, 0.6667, 0.1279], ["N", 0.3333, 1.0, 0.1279], ["N", 0.1667, 0.1667, 0.1279], ["N", 0.3333, 0.5, 0.1279], ["N", 0.5, 0.8333, 0.1279], ["N", 0.5, 0.3333, 0.1279], ["N", 0.6667, 0.6667, 0.1279], ["N", 0.8333, 1.0, 0.1279], ["N", 0.6667, 0.1667, 0.1279], ["N", 0.8333, 0.5, 0.1279], ["N", 0.0, 0.8333, 0.1279], ["N", 1.0, 0.3333, 0.1279], ["Ga", 0.1667, 0.6667, 0.1708], ["Ga", 0.3333, 1.0, 0.1708], ["Ga", 0.1667, 0.1667, 0.1708], ["Ga", 0.3333, 0.5, 0.1708], ["Ga", 0.5, 0.8333, 0.1708], ["Ga", 0.5, 0.3333, 0.1708], ["Ga", 0.6667, 0.6667, 0.1708], ["Ga", 0.8333, 1.0, 0.1708], ["Ga", 0.6667, 0.1667, 0.1708], ["Ga", 0.8333, 0.5, 0.1708], ["Ga", 0.0, 0.8333, 0.1708], ["Ga", 1.0, 0.3333, 0.1708], ["N", 0.0, 0.5, 0.1848], ["N", 0.1667, 0.8333, 0.1848], ["N", 0.0, 0.0, 0.1848], ["N", 0.1667, 0.3333, 0.1848], ["N", 0.3333, 0.6667, 0.1848], ["N", 0.3333, 0.1667, 0.1848], ["N", 0.5, 0.5, 0.1848], ["N", 0.6667, 0.8333, 0.1848], ["N", 0.5, 0.0, 0.1848], ["N", 0.6667, 0.3333, 0.1848], ["N", 0.8333, 0.6667, 0.1848], ["N", 0.8333, 0.1667, 0.1848], ["Ga", 0.0, 0.5, 0.2277], ["Ga", 0.1667, 0.8333, 0.2277], ["Ga", 0.0, 0.0, 0.2277], ["Ga", 0.1667, 0.3333, 0.2277], ["Ga", 0.3333, 0.6667, 0.2277], ["Ga", 0.3333, 0.1667, 0.2277], ["Ga", 0.5, 0.5, 0.2277], ["Ga", 0.6667, 0.8333, 0.2277], ["Ga", 0.5, 0.0, 0.2277], ["Ga", 0.6667, 0.3333, 0.2277], ["Ga", 0.8333, 0.6667, 0.2277], ["Ga", 0.8333, 0.1667, 0.2277], ["N", 0.1667, 0.6667, 0.2417], ["N", 0.3333, 1.0, 0.2417], ["N", 0.1667, 0.1667, 0.2417], ["N", 0.3333, 0.5, 0.2417], ["N", 0.5, 0.8333, 0.2417], ["N", 0.5, 0.3333, 0.2417], ["N", 0.6667, 0.6667, 0.2417], ["N", 0.8333, 1.0, 0.2417], ["N", 0.6667, 0.1667, 0.2417], ["N", 0.8333, 0.5, 0.2417], ["N", 0.0, 0.8333, 0.2417], ["N", 1.0, 0.3333, 0.2417], ["H", 0.3333, 1.0, 0.2641], ["H", 0.1667, 0.1667, 0.2641], ["H", 0.3333, 0.5, 0.2641], ["H", 0.5, 0.8333, 0.2641], ["H", 0.6667, 0.6667, 0.2641], ["H", 0.6667, 0.1667, 0.2641], ["H", 0.8333, 0.5, 0.2641], ["H", 0.0, 0.8333, 0.2641], ["H", 1.0, 0.3333, 0.2641], ["Y", 0.0428, 0.2264, 0.8617], ["Y", 0.1593, 0.9908, 0.8669], ["O", 0.6973, 0.3428, 0.6513], ["O", 0.9561, 0.8668, 0.7011], ["Y", 0.9931, 0.7672, 0.9343], ["O", 0.363, 0.2064, 0.6568], ["O", 0.8885, 0.1922, 0.8257], ["O", 0.3445, 0.5351, 0.9059], ["Y", 0.1604, 0.5162, 0.9332], ["Y", 0.336, 0.3784, 0.6749], ["Y", 0.6888, 0.0677, 0.9351], ["O", 0.7988, 0.2813, 0.7645], ["Y", 0.6793, 0.0624, 0.7489], ["Si", 0.8286, 0.8982, 0.8871], ["Y", 0.9883, 0.1387, 0.6833], ["O", 0.3387, 0.6961, 0.8358], ["O", 0.5286, 0.5246, 0.6526], ["O", 0.2029, 0.4336, 0.8508], ["Y", 0.1682, 0.6761, 0.687], ["O", 0.8838, 0.9523, 0.8535], ["O", 0.3754, 0.5811, 0.7618], ["O", 0.6688, 0.8719, 0.9594], ["O", 0.8477, 0.0402, 0.9036], ["O", 0.5847, 0.2767, 0.838], ["Y", 0.9992, 0.3482, 0.7373], ["O", 0.0404, 0.5256, 0.8184], ["O", 0.7059, 0.224, 0.8973], ["O", 0.3235, 0.0195, 0.8968], ["O", 0.1161, 0.819, 0.6561], ["O", 0.0811, 0.7737, 0.8506], ["O", 0.6933, 0.3263, 0.9619], ["O", 0.5034, 0.5171, 0.9553], ["Y", 0.3476, 0.0315, 0.7428], ["O", 0.9778, 0.4899, 0.6573], ["O", 0.1642, 0.8316, 0.9623], ["O", 0.0332, 0.5544, 0.7236], ["O", 0.6683, 0.837, 0.6589], ["O", 0.6449, 0.7103, 0.7981], ["O", 0.6777, 0.5451, 0.8311], ["Y", 0.6647, 0.6601, 0.6878], ["O", 0.8085, 0.9954, 0.7766], ["Y", 0.7051, 0.4174, 0.7446], ["Si", 0.4451, 0.7253, 0.7427], ["Y", 0.0003, 0.7149, 0.8071], ["O", 0.4721, 0.5033, 0.7099], ["O", 0.9582, 0.8797, 0.8998], ["O", 0.1655, 0.2948, 0.7118], ["Y", 0.4299, 0.57, 0.8627], ["O", 0.5293, 0.4232, 0.8793], ["O", 0.1519, 0.6906, 0.9095], ["Y", 0.0262, 0.1168, 0.9372], ["Y", 0.7621, 0.7899, 0.7579], ["O", 0.4793, 0.0957, 0.7815], ["O", 0.2561, 0.1535, 0.7682], ["Y", 0.3825, 0.8874, 0.8064], ["O", 0.8494, 0.5398, 0.7808], ["O", 0.1208, 0.3253, 0.7739], ["O", 0.7737, 0.6289, 0.7286], ["Y", 0.5124, 0.8673, 0.6823], ["Y", 0.3873, 0.1985, 0.8092], ["Si", 0.639, 0.4229, 0.8558], ["Y", 0.0521, 0.1017, 0.7867], ["O", 0.986, 0.3966, 0.8894], ["O", 0.5162, 0.9112, 0.9056], ["O", 0.2014, 0.8589, 0.7141], ["O", 0.3373, 0.6841, 0.9573], ["O", 0.8226, 0.6136, 0.9625], ["O", 0.0116, 0.9907, 0.652], ["Y", 0.5313, 0.7078, 0.9317], ["O", 0.5519, 0.4367, 0.7772], ["O", 0.1638, 0.1921, 0.8971], ["O", 0.9786, 0.9347, 0.9612], ["O", 0.7755, 0.3358, 0.7015], ["O", 0.3369, 0.0217, 0.8367], ["O", 0.1363, 0.3057, 0.6528], ["Y", 0.5288, 0.1914, 0.6826], ["O", 0.8377, 0.4917, 0.9175], ["O", 0.3326, 0.6946, 0.6561], ["O", 0.847, 0.7066, 0.6547], ["O", 0.573, 0.982, 0.8345], ["Si", 0.8329, 0.3503, 0.6683], ["O", 0.157, 0.1389, 0.8294], ["Y", 0.1388, 0.6187, 0.8631], ["O", 0.5066, 0.0209, 0.9613], ["Si", 0.9887, 0.846, 0.6676], ["O", 0.3121, 0.1779, 0.9566], ["O", 0.1847, 0.8056, 0.779], ["O", 0.8653, 0.1366, 0.7199], ["Si", 0.8319, 0.381, 0.8926], ["O", 0.3511, 0.714, 0.7148], ["Y", 0.23, 0.5058, 0.8045], ["Y", 0.345, 0.3684, 0.7453], ["O", 0.8002, 0.4509, 0.8636], ["O", 0.177, 0.3404, 0.9552], ["Y", 0.831, 0.3501, 0.8106], ["O", 0.6712, 0.7622, 0.889], ["O", 0.4686, 0.2541, 0.7241], ["O", 0.5024, 0.0187, 0.6541], ["O", 0.6051, 0.7916, 0.7256], ["Si", 0.8243, 0.4711, 0.953], ["Y", 0.7398, 0.9596, 0.8221], ["Y", 0.5105, 0.0642, 0.8708], ["O", 0.8438, 0.2116, 0.657], ["Si", 0.5762, 0.5442, 0.8042], ["O", 0.9785, 0.4941, 0.9622], ["Y", 0.336, 0.8889, 0.9319], ["Y", 0.0198, 0.7385, 0.7396], ["O", 0.5273, 0.0341, 0.7145], ["Y", 0.3648, 0.3365, 0.9258], ["O", 0.8808, 0.172, 0.9604], ["O", 0.4196, 0.4717, 0.8183], ["O", 0.4833, 0.8529, 0.7659], ["O", 0.9694, 0.8644, 0.7752]]}, "structure_after_r2scan": {"lattice_angstrom": [[9.567, 5.524, 0.0], [-9.567, 5.524, 0.0], [0.0, 0.0, 45.621]], "sites_fractional": [["Ga", 0.9995, 0.5029, 0.6155], ["Ga", 0.1606, 0.8351, 0.6167], ["Ga", 0.0028, 0.0038, 0.6111], ["Ga", 0.1636, 0.3326, 0.6151], ["Ga", 0.3334, 0.6718, 0.6171], ["Ga", 0.3344, 0.1688, 0.616], ["Ga", 0.5027, 0.5031, 0.6145], ["Ga", 0.6659, 0.8337, 0.6178], ["Ga", 0.4993, 0.0016, 0.614], ["Ga", 0.6675, 0.3373, 0.6114], ["Ga", 0.8318, 0.6702, 0.6145], ["Ga", 0.8326, 0.1738, 0.6151], ["N", 0.1646, 0.6701, 0.6026], ["N", 0.3285, 0.9984, 0.6019], ["N", 0.1703, 0.17, 0.5999], ["N", 0.3324, 0.5035, 0.6023], ["N", 0.5012, 0.8344, 0.6015], ["N", 0.4998, 0.3349, 0.6001], ["N", 0.6677, 0.6714, 0.6009], ["N", 0.8316, 0.0045, 0.6024], ["N", 0.6667, 0.1686, 0.5998], ["N", 0.8362, 0.5066, 0.6006], ["N", 0.9984, 0.8335, 0.5998], ["N", 0.9995, 0.3379, 0.6008], ["Ga", 0.1667, 0.6674, 0.559], ["Ga", 0.3321, 0.9997, 0.5587], ["Ga", 0.1683, 0.1679, 0.5577], ["Ga", 0.3331, 0.5009, 0.559], ["Ga", 0.5003, 0.8329, 0.5588], ["Ga", 0.4992, 0.3334, 0.5578], ["Ga", 0.6669, 0.6677, 0.5583], ["Ga", 0.8316, 0.0002, 0.5586], ["Ga", 0.6668, 0.1663, 0.5575], ["Ga", 0.8346, 0.5017, 0.5578], ["Ga", 0.0002, 0.8326, 0.5576], ["Ga", 0.0001, 0.334, 0.5582], ["N", 0.0, 0.5, 0.5441], ["N", 0.1667, 0.8333, 0.5441], ["N", 0.0, 0.0, 0.5441], ["N", 0.1667, 0.3333, 0.5441], ["N", 0.3333, 0.6667, 0.5441], ["N", 0.3333, 0.1667, 0.5441], ["N", 0.5, 0.5, 0.5441], ["N", 0.6667, 0.8333, 0.5441], ["N", 0.5, 0.0, 0.5441], ["N", 0.6667, 0.3333, 0.5441], ["N", 0.8333, 0.6667, 0.5441], ["N", 0.8333, 0.1667, 0.5441], ["Ga", 0.0, 0.5, 0.5012], ["Ga", 0.1667, 0.8333, 0.5012], ["Ga", 0.0, 0.0, 0.5012], ["Ga", 0.1667, 0.3333, 0.5012], ["Ga", 0.3333, 0.6667, 0.5012], ["Ga", 0.3333, 0.1667, 0.5012], ["Ga", 0.5, 0.5, 0.5012], ["Ga", 0.6667, 0.8333, 0.5012], ["Ga", 0.5, 0.0, 0.5012], ["Ga", 0.6667, 0.3333, 0.5012], ["Ga", 0.8333, 0.6667, 0.5012], ["Ga", 0.8333, 0.1667, 0.5012], ["N", 0.1667, 0.6667, 0.4871], ["N", 0.3333, 1.0, 0.4871], ["N", 0.1667, 0.1667, 0.4871], ["N", 0.3333, 0.5, 0.4871], ["N", 0.5, 0.8333, 0.4871], ["N", 0.5, 0.3333, 0.4871], ["N", 0.6667, 0.6667, 0.4871], ["N", 0.8333, 1.0, 0.4871], ["N", 0.6667, 0.1667, 0.4871], ["N", 0.8333, 0.5, 0.4871], ["N", 0.0, 0.8333, 0.4871], ["N", 1.0, 0.3333, 0.4871], ["Ga", 0.1667, 0.6667, 0.4442], ["Ga", 0.3333, 1.0, 0.4442], ["Ga", 0.1667, 0.1667, 0.4442], ["Ga", 0.3333, 0.5, 0.4442], ["Ga", 0.5, 0.8333, 0.4442], ["Ga", 0.5, 0.3333, 0.4442], ["Ga", 0.6667, 0.6667, 0.4442], ["Ga", 0.8333, 1.0, 0.4442], ["Ga", 0.6667, 0.1667, 0.4442], ["Ga", 0.8333, 0.5, 0.4442], ["Ga", 0.0, 0.8333, 0.4442], ["Ga", 1.0, 0.3333, 0.4442], ["N", 0.0, 0.5, 0.4302], ["N", 0.1667, 0.8333, 0.4302], ["N", 0.0, 0.0, 0.4302], ["N", 0.1667, 0.3333, 0.4302], ["N", 0.3333, 0.6667, 0.4302], ["N", 0.3333, 0.1667, 0.4302], ["N", 0.5, 0.5, 0.4302], ["N", 0.6667, 0.8333, 0.4302], ["N", 0.5, 0.0, 0.4302], ["N", 0.6667, 0.3333, 0.4302], ["N", 0.8333, 0.6667, 0.4302], ["N", 0.8333, 0.1667, 0.4302], ["Ga", 0.0, 0.5, 0.3873], ["Ga", 0.1667, 0.8333, 0.3873], ["Ga", 0.0, 0.0, 0.3873], ["Ga", 0.1667, 0.3333, 0.3873], ["Ga", 0.3333, 0.6667, 0.3873], ["Ga", 0.3333, 0.1667, 0.3873], ["Ga", 0.5, 0.5, 0.3873], ["Ga", 0.6667, 0.8333, 0.3873], ["Ga", 0.5, 0.0, 0.3873], ["Ga", 0.6667, 0.3333, 0.3873], ["Ga", 0.8333, 0.6667, 0.3873], ["Ga", 0.8333, 0.1667, 0.3873], ["N", 0.1667, 0.6667, 0.3733], ["N", 0.3333, 1.0, 0.3733], ["N", 0.1667, 0.1667, 0.3733], ["N", 0.3333, 0.5, 0.3733], ["N", 0.5, 0.8333, 0.3733], ["N", 0.5, 0.3333, 0.3733], ["N", 0.6667, 0.6667, 0.3733], ["N", 0.8333, 1.0, 0.3733], ["N", 0.6667, 0.1667, 0.3733], ["N", 0.8333, 0.5, 0.3733], ["N", 0.0, 0.8333, 0.3733], ["N", 1.0, 0.3333, 0.3733], ["H", 0.3333, 1.0, 0.3509], ["H", 0.1667, 0.1667, 0.3509], ["H", 0.3333, 0.5, 0.3509], ["H", 0.5, 0.8333, 0.3509], ["H", 0.6667, 0.6667, 0.3509], ["H", 0.6667, 0.1667, 0.3509], ["H", 0.8333, 0.5, 0.3509], ["H", 0.0, 0.8333, 0.3509], ["H", 1.0, 0.3333, 0.3509], ["Ga", 0.0007, 0.4986, 0.0041], ["Ga", 0.1678, 0.8336, 0.0018], ["Ga", 0.997, 0.9874, 0.0004], ["Ga", 0.1694, 0.3314, 0.9974], ["Ga", 0.3361, 0.6694, 0.9988], ["Ga", 0.3304, 0.1647, 0.9966], ["Ga", 0.5015, 0.5008, 0.9963], ["Ga", 0.6695, 0.8404, 0.9985], ["Ga", 0.5005, 0.0008, 0.0006], ["Ga", 0.6624, 0.3241, 0.0027], ["Ga", 0.8308, 0.6616, 0.0033], ["Ga", 0.8418, 0.1671, 0.9997], ["N", 0.1694, 0.666, 0.0144], ["N", 0.3343, 0.0032, 0.0141], ["N", 0.1631, 0.1626, 0.0126], ["N", 0.3346, 0.4996, 0.0121], ["N", 0.5, 0.8329, 0.014], ["N", 0.4982, 0.3331, 0.0126], ["N", 0.6654, 0.6683, 0.0126], ["N", 0.8364, 0.9989, 0.0143], ["N", 0.6719, 0.1629, 0.0147], ["N", 0.8308, 0.4944, 0.0161], ["N", 0.9983, 0.8255, 0.0158], ["N", 0.0061, 0.3337, 0.0142], ["Ga", 0.1682, 0.6673, 0.0572], ["Ga", 0.334, 0.0018, 0.0566], ["Ga", 0.1664, 0.1665, 0.0558], ["Ga", 0.3333, 0.4997, 0.0556], ["Ga", 0.5, 0.8332, 0.0565], ["Ga", 0.4985, 0.3334, 0.056], ["Ga", 0.6651, 0.6669, 0.0562], ["Ga", 0.8335, 0.9995, 0.0567], ["Ga", 0.6677, 0.1656, 0.0571], ["Ga", 0.8328, 0.4992, 0.0582], ["Ga", 0.0001, 0.833, 0.0579], ["Ga", 0.0012, 0.3322, 0.0569], ["N", 0.0, 0.5, 0.071], ["N", 0.1667, 0.8333, 0.071], ["N", 0.0, 0.0, 0.071], ["N", 0.1667, 0.3333, 0.071], ["N", 0.3333, 0.6667, 0.071], ["N", 0.3333, 0.1667, 0.071], ["N", 0.5, 0.5, 0.071], ["N", 0.6667, 0.8333, 0.071], ["N", 0.5, 0.0, 0.071], ["N", 0.6667, 0.3333, 0.071], ["N", 0.8333, 0.6667, 0.071], ["N", 0.8333, 0.1667, 0.071], ["Ga", 0.0, 0.5, 0.1139], ["Ga", 0.1667, 0.8333, 0.1139], ["Ga", 0.0, 0.0, 0.1139], ["Ga", 0.1667, 0.3333, 0.1139], ["Ga", 0.3333, 0.6667, 0.1139], ["Ga", 0.3333, 0.1667, 0.1139], ["Ga", 0.5, 0.5, 0.1139], ["Ga", 0.6667, 0.8333, 0.1139], ["Ga", 0.5, 0.0, 0.1139], ["Ga", 0.6667, 0.3333, 0.1139], ["Ga", 0.8333, 0.6667, 0.1139], ["Ga", 0.8333, 0.1667, 0.1139], ["N", 0.1667, 0.6667, 0.1279], ["N", 0.3333, 1.0, 0.1279], ["N", 0.1667, 0.1667, 0.1279], ["N", 0.3333, 0.5, 0.1279], ["N", 0.5, 0.8333, 0.1279], ["N", 0.5, 0.3333, 0.1279], ["N", 0.6667, 0.6667, 0.1279], ["N", 0.8333, 1.0, 0.1279], ["N", 0.6667, 0.1667, 0.1279], ["N", 0.8333, 0.5, 0.1279], ["N", 0.0, 0.8333, 0.1279], ["N", 1.0, 0.3333, 0.1279], ["Ga", 0.1667, 0.6667, 0.1708], ["Ga", 0.3333, 1.0, 0.1708], ["Ga", 0.1667, 0.1667, 0.1708], ["Ga", 0.3333, 0.5, 0.1708], ["Ga", 0.5, 0.8333, 0.1708], ["Ga", 0.5, 0.3333, 0.1708], ["Ga", 0.6667, 0.6667, 0.1708], ["Ga", 0.8333, 1.0, 0.1708], ["Ga", 0.6667, 0.1667, 0.1708], ["Ga", 0.8333, 0.5, 0.1708], ["Ga", 0.0, 0.8333, 0.1708], ["Ga", 1.0, 0.3333, 0.1708], ["N", 0.0, 0.5, 0.1848], ["N", 0.1667, 0.8333, 0.1848], ["N", 0.0, 0.0, 0.1848], ["N", 0.1667, 0.3333, 0.1848], ["N", 0.3333, 0.6667, 0.1848], ["N", 0.3333, 0.1667, 0.1848], ["N", 0.5, 0.5, 0.1848], ["N", 0.6667, 0.8333, 0.1848], ["N", 0.5, 0.0, 0.1848], ["N", 0.6667, 0.3333, 0.1848], ["N", 0.8333, 0.6667, 0.1848], ["N", 0.8333, 0.1667, 0.1848], ["Ga", 0.0, 0.5, 0.2277], ["Ga", 0.1667, 0.8333, 0.2277], ["Ga", 0.0, 0.0, 0.2277], ["Ga", 0.1667, 0.3333, 0.2277], ["Ga", 0.3333, 0.6667, 0.2277], ["Ga", 0.3333, 0.1667, 0.2277], ["Ga", 0.5, 0.5, 0.2277], ["Ga", 0.6667, 0.8333, 0.2277], ["Ga", 0.5, 0.0, 0.2277], ["Ga", 0.6667, 0.3333, 0.2277], ["Ga", 0.8333, 0.6667, 0.2277], ["Ga", 0.8333, 0.1667, 0.2277], ["N", 0.1667, 0.6667, 0.2417], ["N", 0.3333, 1.0, 0.2417], ["N", 0.1667, 0.1667, 0.2417], ["N", 0.3333, 0.5, 0.2417], ["N", 0.5, 0.8333, 0.2417], ["N", 0.5, 0.3333, 0.2417], ["N", 0.6667, 0.6667, 0.2417], ["N", 0.8333, 1.0, 0.2417], ["N", 0.6667, 0.1667, 0.2417], ["N", 0.8333, 0.5, 0.2417], ["N", 0.0, 0.8333, 0.2417], ["N", 1.0, 0.3333, 0.2417], ["H", 0.3333, 1.0, 0.2641], ["H", 0.1667, 0.1667, 0.2641], ["H", 0.3333, 0.5, 0.2641], ["H", 0.5, 0.8333, 0.2641], ["H", 0.6667, 0.6667, 0.2641], ["H", 0.6667, 0.1667, 0.2641], ["H", 0.8333, 0.5, 0.2641], ["H", 0.0, 0.8333, 0.2641], ["H", 1.0, 0.3333, 0.2641], ["Y", 0.0428, 0.2329, 0.8614], ["Y", 0.1585, 0.9927, 0.8666], ["O", 0.6986, 0.3426, 0.6514], ["O", 0.9322, 0.8791, 0.7003], ["Y", 0.9926, 0.7707, 0.9336], ["O", 0.3574, 0.185, 0.6559], ["O", 0.8969, 0.1758, 0.8227], ["O", 0.3374, 0.5306, 0.906], ["Y", 0.1576, 0.5138, 0.9332], ["Y", 0.3342, 0.3489, 0.679], ["Y", 0.6838, 0.0643, 0.9337], ["O", 0.7786, 0.2562, 0.7636], ["Y", 0.6662, 0.0443, 0.7465], ["Si", 0.8213, 0.8941, 0.8852], ["Y", 0.9801, 0.1273, 0.6827], ["O", 0.3341, 0.7052, 0.8385], ["O", 0.5179, 0.5015, 0.6542], ["O", 0.1965, 0.4386, 0.8487], ["Y", 0.164, 0.677, 0.6886], ["O", 0.8627, 0.9274, 0.8506], ["O", 0.3673, 0.5846, 0.7629], ["O", 0.6656, 0.8685, 0.9587], ["O", 0.8421, 0.0402, 0.9006], ["O", 0.5902, 0.2804, 0.8345], ["Y", 0.9814, 0.3246, 0.7363], ["O", 0.0057, 0.5033, 0.8242], ["O", 0.6981, 0.2233, 0.8962], ["O", 0.3215, 0.0171, 0.8965], ["O", 0.11, 0.8205, 0.6586], ["O", 0.0709, 0.7723, 0.8519], ["O", 0.6917, 0.3294, 0.9623], ["O", 0.499, 0.5154, 0.9556], ["Y", 0.3261, 0.0447, 0.7388], ["O", 0.9784, 0.4905, 0.6579], ["O", 0.1622, 0.8318, 0.9621], ["O", 0.0431, 0.5338, 0.7237], ["O", 0.6574, 0.823, 0.6586], ["O", 0.6681, 0.7126, 0.7898], ["O", 0.6867, 0.5505, 0.8273], ["Y", 0.6516, 0.6479, 0.6879], ["O", 0.8247, 0.9985, 0.7741], ["Y", 0.6933, 0.4077, 0.7443], ["Si", 0.4484, 0.7277, 0.744], ["Y", 0.9483, 0.6803, 0.8136], ["O", 0.4575, 0.509, 0.7112], ["O", 0.9553, 0.8858, 0.8994], ["O", 0.1487, 0.2771, 0.7139], ["Y", 0.4156, 0.5657, 0.8612], ["O", 0.5208, 0.4232, 0.8741], ["O", 0.1456, 0.689, 0.9105], ["Y", 0.0152, 0.1126, 0.9357], ["Y", 0.8102, 0.8171, 0.7489], ["O", 0.4406, 0.0801, 0.7789], ["O", 0.2435, 0.1635, 0.7693], ["Y", 0.3736, 0.8864, 0.8061], ["O", 0.8448, 0.512, 0.7795], ["O", 0.1119, 0.3377, 0.775], ["O", 0.7726, 0.616, 0.7275], ["Y", 0.5086, 0.8616, 0.6823], ["Y", 0.3807, 0.1982, 0.8083], ["Si", 0.6367, 0.4251, 0.8526], ["Y", 0.0471, 0.1234, 0.7908], ["O", 0.9777, 0.394, 0.8895], ["O", 0.5115, 0.9088, 0.9045], ["O", 0.1736, 0.8422, 0.7196], ["O", 0.3338, 0.681, 0.9574], ["O", 0.8268, 0.6173, 0.9626], ["O", 0.0071, 0.9869, 0.6512], ["Y", 0.5272, 0.703, 0.9311], ["O", 0.5409, 0.424, 0.7768], ["O", 0.1601, 0.1953, 0.8972], ["O", 0.9799, 0.9385, 0.961], ["O", 0.7775, 0.3313, 0.7018], ["O", 0.3353, 0.0222, 0.8367], ["O", 0.1456, 0.3003, 0.6542], ["Y", 0.5288, 0.185, 0.6808], ["O", 0.8343, 0.4905, 0.9178], ["O", 0.3269, 0.7009, 0.6567], ["O", 0.8408, 0.7015, 0.6556], ["O", 0.5809, 0.9938, 0.8306], ["Si", 0.8338, 0.3497, 0.6684], ["O", 0.1602, 0.1465, 0.8318], ["Y", 0.1312, 0.6191, 0.8641], ["O", 0.5055, 0.0168, 0.9609], ["Si", 0.9774, 0.8442, 0.6686], ["O", 0.3175, 0.1791, 0.9572], ["O", 0.1656, 0.7217, 0.7878], ["O", 0.8451, 0.113, 0.7174], ["Si", 0.8246, 0.3813, 0.8923], ["O", 0.3531, 0.7277, 0.717], ["Y", 0.2119, 0.5329, 0.8025], ["Y", 0.3292, 0.3767, 0.7472], ["O", 0.792, 0.4567, 0.8645], ["O", 0.1709, 0.3347, 0.9553], ["Y", 0.8148, 0.3195, 0.8097], ["O", 0.6667, 0.758, 0.89], ["O", 0.4406, 0.2542, 0.7178], ["O", 0.5104, 0.0159, 0.6536], ["O", 0.6059, 0.7939, 0.7265], ["Si", 0.8246, 0.4724, 0.9532], ["Y", 0.7258, 0.935, 0.817], ["Y", 0.5071, 0.0565, 0.8696], ["O", 0.8461, 0.2125, 0.6568], ["Si", 0.5807, 0.5521, 0.8002], ["O", 0.9766, 0.491, 0.9625], ["Y", 0.3332, 0.8872, 0.9316], ["Y", 0.0302, 0.6916, 0.7499], ["O", 0.5102, 0.0326, 0.7145], ["Y", 0.3565, 0.3331, 0.9264], ["O", 0.8729, 0.1683, 0.9597], ["O", 0.4316, 0.5018, 0.8161], ["O", 0.4927, 0.8514, 0.7691], ["O", 0.9757, 0.8335, 0.7775]]}, "definitions": "The barrier for holes is the channel's valence edge less the insulator's, and that for electrons is the insulator's conduction edge less the channel's. By our own rule, the glass's valence edge passes over one filled level for every 20 anions, which in oxides usually puts it 0.2 to 0.7 eV under the highest, and with nitrogen can put it further. Its conduction edge passes over up to as many empty levels that are spread over fewer than ten atoms.", "run_times": ["r²SCAN and HSE06 on the channel's crystal (4 atoms): 11 s on 16 vCPUs (Intel Xeon).", "melt, quench and vibrations of the glass with PET-MAD, 6 runs (104 atoms): 2,905 to 3,006 s each on 4 vCPUs (AMD EPYC).", "r²SCAN relaxation of the glass in the DFT code, 6 runs (104 atoms): 149 to 583 s each on 16 vCPUs (AMD EPYC, Intel Xeon).", "levels of the glass in the DFT code, once with HSE06 and twice with dielectric-dependent PBE0, 6 runs (104 atoms): 224 to 432 s each on 16 vCPUs (AMD EPYC, Intel Xeon).", "melt and quench of the insulator on the channel with PET-MAD, 10 runs (281 atoms): 1,035 to 2,093 s each on 16 vCPUs (AMD EPYC).", "r²SCAN relaxation of the stack in the DFT code, 10 runs (371 atoms): 319 to 1,442 s each on 16 vCPUs (AMD EPYC, Intel Xeon)."]}